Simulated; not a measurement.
{"formula": "RbKCrO3", "space_group": "P-1", "property": "relaxed structure and formation energy", "method": {"name": "r²SCAN+U (U = 1 eV on Cr)", "program": "dft", "known_error": "On oxides and halides with a U in our tests, it missed measured formation enthalpies by 0.03 eV per atom and volumes by 1% on average. Its competing phases and elements may have used any of our builds. Put on one zero, their energies agreed within 0.13 meV per atom in nine of ten, but about one magnetic run in fifty ended in another state."}, "notes": ["The hull is built from a list of measured and predicted phases of these elements, in the same method. Most of those were relaxed by a learned potential and then loosely by DFT, which in a few left the potential's cell as it was.", "The energies of the metals with a U, and of O₂, F₂ and Cl₂, each have a shift that is fitted to measured formation enthalpies.", "A label such as O1 counts that element's sites, in the structure's order.", "The formation energy is relative to bcc Rb, bcc K, Cr's fitted energy and O₂'s fitted energy.", "Our list of phases has no other structure of this formula, so none was compared.", "In our tests on oxides, the gap in r²SCAN with a U missed measured ones by 0.5 eV on average, and was about as often too wide as too narrow.", "r²SCAN+U can choose the wrong magnetic order, or give one to a crystal that really has none."], "caution": "Some of these results are doubtful; see the notes after them.", "structure": {"cell": {"a": 5.434, "b": 6.123, "c": 6.291, "alpha": 69.55, "beta": 85.44, "gamma": 81.8}, "sites": [["Rb", "2i", 0.2332, 0.2044, 0.4869], ["K", "2i", 0.2887, 0.5281, 0.81], ["Cr", "2i", 0.2524, 0.9362, 0.0818], ["O", "2i", 0.0181, 0.1878, 0.027], ["O", "2i", 0.2707, 0.7299, 0.3557], ["O", "2i", 0.481, 0.881, 0.8772]], "relaxed_in": "r²SCAN+U (U = 1 eV on Cr)", "before_relaxation": {"source": "a calculated one from the Open Quantum Materials Database", "space_group": "P-1", "cell": {"a": 5.495, "b": 6.136, "c": 6.326, "alpha": 69.21, "beta": 84.79, "gamma": 80.96}, "sites": [["Rb", "2i", 0.2362, 0.2055, 0.492], ["K", "2i", 0.2867, 0.5322, 0.8119], ["Cr", "2i", 0.252, 0.938, 0.0842], ["O", "2i", 0.0152, 0.1958, 0.0145], ["O", "2i", 0.2678, 0.7364, 0.3669], ["O", "2i", 0.4854, 0.8738, 0.8806]]}}, "values": {"formation_energy_eV_per_atom": -2.017, "energy_above_hull_meV_per_atom": 19, "band_gap_eV": 1.76, "gap_is_direct": false, "least_direct_gap_eV": 1.8, "density_g_per_cm3": 3.84, "volume_Å3_per_atom": 16.17, "magnetic_order": "ferromagnetic", "kind_of_order_is_decided_in_this_method": false, "net_moment_μB_per_formula_unit": 2.0, "dimensions_of_bonding": 3, "is_polar": false, "nearest_neighbours_Å": {"Cr–O": 1.74, "K–O": 2.63, "Rb–O": 2.82}, "neighbours": {"Rb": "9 O at 2.82 to 3.48 Å, 3 K (2 at 3.35 and 1 at 3.40 Å) and 3 Cr (1 at 3.47, 1 at 3.53 and 1 at 3.60 Å) [2 more O at 4.12 to 4.24 Å]", "K": "6 O at 2.63 to 3.00 Å", "Cr": "5 O at 1.74 to 2.04 Å [distorted CrO₅ trigonal bipyramid]", "O1": "2 Cr at 1.80 and 2.01 Å (99° apart), 2 K at 2.63 and 2.65 Å and 3 Rb (1 at 3.24 and 2 at 3.48 Å)", "O2": "1 Cr at 1.74 Å, 2 K at 2.69 and 3.00 Å and 4 Rb at 2.86 to 3.26 Å", "O3": "2 Cr at 1.80 and 2.04 Å (99° apart), 2 K at 2.70 and 2.79 Å and 2 Rb at 2.82 and 2.85 Å"}, "shortest_distances_of_other_pairs_Å": {"Cr–Cr": 2.91, "K–K": 3.34, "K–Cr": 3.41, "Rb–Rb": 3.52}, "lowest_mixture_of_other_formulas": [{"formula": "Rb3CrO4", "space_group": "Pnma", "share_of_atoms": 0.444, "formation_energy_eV_per_atom": -1.977, "structure_is_from": "Alexandria"}, {"formula": "KCrO2", "space_group": "P6_3/mmc", "share_of_atoms": 0.333, "formation_energy_eV_per_atom": -2.137, "structure_is_from": "the Materials Project"}, {"formula": "K3CrO4", "space_group": "Pnma", "share_of_atoms": 0.222, "formation_energy_eV_per_atom": -2.002, "structure_is_from": "Alexandria"}], "energy_above_that_mixture_meV_per_atom": 19}, "notes_on_the_results": {"notes": ["DFT reaches this structure both by itself and after a learned potential has taken the relaxation's first steps. No distortion of lower symmetry was looked for, except any that an order of spins or orbitals brings, so the crystal may be unstable against one.", "Through its 5 O, Cr shares edges with 2 Cr. That count leaves out Rb and K.", "The magnetic order is undecided, since the lowest states are too close to rank with confidence.", "The gap depends on the order: in r²SCAN+U and on the same k-points, another state, with opposed spins and no net moment, has a gap that is 0.05 eV wider.", "Occupations of the d shells' natural orbitals, out of 1 for each spin, with U = 1 eV on Cr: Cr, majority 0.98, 0.97, 0.42 × 2, 0.34 and minority 0.31, 0.30, 0.29, 0.17, 0.13.", "The electrons with a U may settle in several states, and this is the lowest that a search found in this cell.", "The band gap is indirect, from Γ to the zone-boundary point k = (0, 0.5, 0.5). Both edges of the gap belong to the majority spin. The least direct gap within one spin lies at the zone-boundary point k = (0, 0.5, 0.5). Here k is in the reciprocal axes of the conventional cell."]}, "run_times": {"relaxation_and_ground_state": ["The learned potential PET-OMat, first guess at the structure, which DFT may not use (12 atoms): 10 s on 4 vCPUs (Intel Xeon).", "r²SCAN+U single point, 16 runs (12 atoms): from 6 s (60 k-points, light settings) to 19 s (48 k-points, spin-polarised) on 4 vCPUs, summing to 3.4 min.", "r²SCAN+U single point, 18 runs (spin-polarised): from 5 s (24 atoms, 30 k-points, light settings) to 33 s (24 atoms, 108 k-points) on 16 vCPUs, summing to 4.2 min.", "r²SCAN+U search for the lowest filling of the orbitals, 3 runs (12 atoms, 12 k-points, spin-polarised, light settings): 7 to 9 s each on 4 vCPUs, summing to 25 s.", "r²SCAN+U relaxation, 4 runs (12 atoms): from 7 s (96 k-points, 5 steps) to 11 s (36 k-points, spin-polarised, 5 steps) on 16 vCPUs, summing to 37 s.", "r²SCAN+U single point with band energies, 2 runs (12 atoms, 216 k-points, spin-polarised): 9 s (bands at 30 k-points) and 33 s (bands at 189 k-points) on 16 vCPUs.", "Together these used 1.7 vCPU-hours."]}}